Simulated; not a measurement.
{"formula": "MgNi12Ga3", "space_group": "P4/mmm", "property": "electric field gradients and quadrupole couplings", "method": {"name": "r²SCAN", "program": "our DFT code", "known_error": "In our tests on 74 crystals, none a known magnet or with a U, 83 quadrupole couplings lay typically 10% from the measured ones, but small ones can be far off, and in four salts with nearly degenerate d orbitals Fe's Mössbauer splittings were mostly 1.6 to 3 times too large."}, "notes": ["The gradients are for atoms at rest. Vzz is the tensor's principal value of largest size. A coupling is the size of eQVzz/h, for the isotope's tabulated quadrupole moment Q (Stone, IAEA, INDC(NDS)-0833, 2021). A site's number counts its element's sites in the structure's order.", "The gradients are those of the magnetic state, whose order, uneven filling of the orbitals or slight distortion can give a site a gradient or an asymmetry that the structure's symmetry forbids. Where it makes a site's atoms differ, the largest is given. An NQR line leaves out the hyperfine field of that order, which would split it.", "The remaining notes are on the crystal's structure and ground state.", "r²SCAN can give a metal moments that are too large, or that the real one lacks, and can choose the wrong order."], "caution": "Some of these results are doubtful; see the notes after them.", "structure": {"cell": {"a": 3.558, "c": 14.199}, "sites": [["Mg", "1a", 0, 0, 0], ["Ni", "1c", 0.5, 0.5, 0], ["Ni", "1d", 0.5, 0.5, 0.5], ["Ni", "2h", 0.5, 0.5, 0.2529], ["Ni", "4i", 0, 0.5, 0.1301], ["Ni", "4i", 0, 0.5, 0.376], ["Ga", "1b", 0, 0, 0.5], ["Ga", "2g", 0, 0, 0.2523]], "relaxed_in": "r²SCAN", "starting_structure": "a calculated one, made by putting other elements into a structure from the Materials Project or the Crystallography Open Database and relaxing it with the learned potential PET-OMat"}, "values": {"sites": {"Mg": {"Vzz_1e21_V_per_m2": 0.15, "asymmetry": 0.0, "isotope": "25Mg", "quadrupole_coupling_size_MHz": 0.715, "highest_NQR_line_MHz": 0.214}, "Ni1": {"Vzz_1e21_V_per_m2": -0.4, "asymmetry": 0.0, "isotope": "61Ni", "quadrupole_coupling_size_MHz": 1.55, "highest_NQR_line_MHz": 0.777}, "Ni2": {"Vzz_1e21_V_per_m2": -1.77, "asymmetry": 0.0, "isotope": "61Ni", "quadrupole_coupling_size_MHz": 6.92, "highest_NQR_line_MHz": 3.46}, "Ni3": {"Vzz_1e21_V_per_m2": -1.38, "asymmetry": 0.0, "isotope": "61Ni", "quadrupole_coupling_size_MHz": 5.41, "highest_NQR_line_MHz": 2.7}, "Ni4": {"Vzz_1e21_V_per_m2": -0.77, "asymmetry": 0.44, "isotope": "61Ni", "quadrupole_coupling_size_MHz": 3.02, "highest_NQR_line_MHz": 1.56}, "Ni5": {"Vzz_1e21_V_per_m2": -1.83, "asymmetry": 0.2, "isotope": "61Ni", "quadrupole_coupling_size_MHz": 7.17, "highest_NQR_line_MHz": 3.61}, "Ga1": {"Vzz_1e21_V_per_m2": 0.05, "asymmetry": 0.0, "Vzz_axis": "along c", "isotope": "69Ga", "quadrupole_coupling_size_MHz": 0.201, "highest_NQR_line_MHz": 0.101}, "Ga2": {"Vzz_1e21_V_per_m2": -0.2, "asymmetry": 0.0, "Vzz_axis": "along c", "isotope": "69Ga", "quadrupole_coupling_size_MHz": 0.838, "highest_NQR_line_MHz": 0.419}}}, "ground_state": {"method": "r²SCAN", "program": "our DFT code", "energy_above_hull_meV_per_atom": 23, "magnetic_order": "ferromagnetic"}, "notes_on_the_results": {"notes": ["At Ga1, a coarser mesh of k-points changes the gradient by 54%.", "By Löwdin's projections, Ga1's p orbital along the axis of Vzz holds 0.87 electrons, and the two across it 0.87 each on average; Ga2's p orbital along the axis of Vzz holds 0.91 electrons, and the two across it 0.88 each on average. These counts move charge from anions to cations, so they compare only between sites with like neighbours, and to about 0.03 electron. In our tests an imbalance of under 0.2 electron followed the gradient poorly.", "The gradient at Ni1, Ni2, Ni3, Ni4 and Ni5 is less sure than the known error says. In our repeats of gradients over 0.3 × 10²¹ V/m² that passed our other checks, our DFT code's and VASP's sizes differed by over a quarter at 17 of 48 sites of Ni and 12 of 44 of Ir, against 4% of all others.", "At Mg, Ni1, Ni2, Ni3, Ni4 and Ni5, a coarser mesh of k-points may change the gradient by up to a quarter, or by 0.04 × 10²¹ V/m² where it is small."]}, "run_times": {"this_property": ["Our DFT code, r²SCAN single point with electric field gradients, 2 runs (16 atoms, spin-polarised): 30 s (484 k-points) and 2.4 min (972 k-points) on 16 vCPUs.", "Our DFT code, r²SCAN single point (16 atoms, 1,176 k-points, spin-polarised): 60 s on 16 vCPUs (AMD EPYC).", "Together these used 62 vCPU-minutes."]}}